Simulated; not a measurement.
{"formula": "Ca2Ge", "space_group": "Pnma", "property": "the gap and the moments in HISS, a hybrid with two range separations", "method": {"name": "a middle-range hybrid, starting from the crystal as relaxed in r²SCAN", "program": "dft", "run_in": "HISS", "in_general": "HISS has exact exchange only at middle range (Lucero et al., 2012). Spin–orbit coupling and zero-point motion are left out. Allowing for those, in our tests it usually beat HSE06 in main-group semiconductors above 1.5 eV (tetrahedral ones mostly within 0.3), copper and silver halides, and wide-gap ionic crystals, though there it stays too narrow. Narrower gaps were too wide, and transition-metal oxides' by up to 3 eV. The DFT code gives the levels and the moments, and our own scripts find the band edges among them.", "caveats": ["The authors of HISS fitted its three parameters partly to the band gaps of a small set of solids, and this crystal may have been among them.", "This is the usual orthorhombic Ca₂Ge. A hexagonal structure has also been reported, whose bonds are implausible."]}, "notes": ["The DFT code calculated the crystal as relaxed in r²SCAN, with no atom moved, in HISS, which has exact exchange only at middle range, on PBE: at most 36%, where two electrons are 0.8 Å apart, and none where they meet or are far apart."], "structure": {"cell": {"a": 7.654, "b": 4.832, "c": 9.015}, "sites": [["Ca", "4c", 0.0188, 0.25, 0.1768], ["Ca", "4c", 0.1531, 0.25, 0.5757], ["Ge", "4c", 0.2536, 0.25, 0.8966]], "relaxed_in": "r²SCAN", "starting_structure": "a calculated one from the Materials Project"}, "values": {"band_gap_by_HISS_in_eV": 0.89, "excess_of_the_least_direct_gap_over_the_band_gap_by_HISS_in_eV": 0}, "notes_on_the_results": {"notes": ["Band gap (HISS): 0.89 eV, direct, at Γ. r²SCAN's own gap is 0.60 eV, and direct."]}, "run_times": {"this_calculation": ["HISS single point with band energies (12 atoms, 54 k-points, bands at 6 k-points): 2.1 min on 16 vCPUs (AMD EPYC)."]}}